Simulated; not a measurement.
{"formula": "Cs5NaAs2", "space_group": "P6_3/mmc", "property": "Bader charges", "method": {"name": "r²SCAN+rVV10, with Bader's analysis of the density", "program": "our DFT code", "known_error": "In our tests on over 100 crystals, our DFT code's and VASP's mean charges of an element differed by 0.01 e in the median, and by about 0.3 e at most, in perchlorates, where our DFT code's match a calculation with all the electrons."}, "notes": ["A Bader charge is not an oxidation state: in a salt it's usually smaller, and in an alloy it also counts how the atoms share the space.", "Our own script averages the atoms' charges, and gives any maximum of the density on a bond between two like atoms of a non-metal or metalloid to those atoms."], "caution": "The crystal's structure or ground state is in some doubt; see the notes after the results.", "values": {"mean_charges_e": {"Cs": 0.63, "Na": 0.71, "As": -1.94}, "mean_basin_volumes_Å3": {"Cs": 45.0, "Na": 13.9, "As": 61.5}}, "structure": {"cell": {"a": 6.326, "c": 21.077}, "sites": [["Cs", "2c", "1/3", "2/3", 0.25], ["Cs", "4e", 0, 0, 0.1253], ["Cs", "4f", "1/3", "2/3", 0.0525], ["Na", "2d", "1/3", "2/3", 0.75], ["As", "4f", "1/3", "2/3", 0.62]], "relaxed_in": "r²SCAN+rVV10", "starting_structure": "a calculated one from the Alexandria database"}, "ground_state": {"method": "r²SCAN+rVV10", "program": "our DFT code", "energy_above_hull_meV_per_atom": 29, "magnetic_order": "none"}, "notes_on_the_results": {"notes": ["The remaining notes are on the crystal's structure and ground state.", "In r²SCAN+rVV10, a gap as narrow as this crystal's is often half the real one, or less."]}, "run_times": {"this_property": ["Our DFT code, r²SCAN+rVV10 single point with Bader charges (16 atoms, 72 k-points): 76 s on 4 vCPUs (Intel Xeon)."]}}